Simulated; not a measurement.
{"formula": "Mg3ZnO4", "space_group": "P-43m", "property": "point defect", "of": {"defect": "Mg on Zn's site"}, "method": {"name": "r²SCAN supercell at one k-point, searched from several starting structures in PBEsol, corrected for its size, and set against HSE06's band edges", "program": "VASP 6.6.1, with our DFT code for the band edges and the permittivity, and pydefect 0.10.1 for the correction"}, "notes": ["An electron that might trap itself beside it wasn't sought. Only the nearest neighbours are listed, so longer bonds may be left out. HSE06 often makes so wide a gap too narrow, by a few tenths of an eV or, in the widest, by over 2 eV, so levels may lie further from one edge or both than is given, and one just inside the true gap may be missed. The edges' error also passes into the formation energies of charged states, and of those with a shallow or localised carrier.", "The remaining notes are on the crystal's structure and ground state.", "The gap in r²SCAN is typically 20 to 30% too narrow, by our tests."], "caution": "Some of these results are doubtful; see the notes after them.", "structure": {"cell": {"a": 4.557}, "sites": [["Mg", "3c", 0, 0.5, 0.5], ["Zn", "1a", 0, 0, 0], ["O", "4e", 0.2518, 0.2518, 0.2518]], "relaxed_in": "r²SCAN", "starting_structure": "a calculated one from the Alexandria database"}, "values": {"host_band_gap_eV": 4.45, "stable_charges": [0], "transition_levels": [], "formation_energy_with_fermi_level_at_valence_band_top_eV": {"0": 0.26}, "formation_energy_with_fermi_level_in_mid_gap_eV": 0.26, "growth_for_these_energies": {"favours_the_defect": "most", "chemical_potentials_from_elements_at_0_K_eV": {"Mg": -2.67, "Zn": 0.0}, "in_equilibrium_with": ["the phases into which the crystal would decompose, in its place", "solid MgO from the Materials Project", "solid ZnO from the Materials Project"]}}, "ground_state": {"method": "r²SCAN", "program": "our DFT code", "energy_above_hull_meV_per_atom": 107, "magnetic_order": "none"}, "notes_on_the_results": {"notes": ["Charges from +2 to −2 were calculated, in a supercell of 72 atoms whose images lie 10.2 Å apart. There, at one mean-value k-point, away from Γ, VASP relaxed 16 defect structures with PBEsol, and then, with r²SCAN, the best at each charge that the defect held. A relaxation stops, often at its first step in the second functional, once it is predicted to gain under 4 meV more in the first or 8 meV in the second, and that gain is counted. One that runs out of steps may have up to 50 meV left. The size correction (after Kumagai and Oba) uses a static permittivity of 6.3.", "Aligned by the mean electrostatic potential, HSE06's valence-band top lies 0.87 eV below r²SCAN's, and its conduction-band bottom 0.23 eV above r²SCAN's, whose gap is 3.36 eV with the supercell's settings. Unless it is said below, a deep level stays put while those edges move, so its depth changes by that edge's shift.", "At a charge of 0, it has 4 O at 1.98 Å, where Zn had 4 O at 1.99 Å. At a charge of +1 the defect has the localised hole. 31% of its orbital is on one O, with 27% on one Zn and 23% in all on two more O nearby. The first O's 3 bonds to Mg, of 1.97 Å, lengthen by 0.07 Å, and its bond to Zn, of 1.99 Å, shortens by 0.04 Å.", "These energies put the crystal 107 meV per atom above its competing phases of other formulas, so it is taken as level with them, which narrows the chemical potentials' range or fixes them.", "The following capture's numbers are only for information, and aren't settled, since the energy of one of its two charges isn't. At a charge of +1 the defect can capture an electron from the conduction-band bottom, which frees 3.99 eV. The atoms then move, by 1.0 amu^½ Å in mass-weighted distance, and give 0.66 eV to phonons, so the emission peaks at 3.33 eV. Of that relaxation, 0.30 eV is the correction for the cell's size, mostly for the ions' polarisation beyond it. The motion and its forces are only those within the cell. By the forces that set off that motion, the phonons' mean energy is 71 meV, and so the Huang–Rhys factor is 9.2. That makes the band 0.51 eV wide at half its height in the cold, and 0.54 eV at 300 K. The two states' parabolas cross 4.2 eV up, which is the classical barrier to capture without light. Any error in HSE06's gap passes into these energies.", "A hole traps itself beside it by 0.47 eV, and in the perfect crystal by 0.42 eV, so the defect hardly binds it, and the energy and levels at a charge of +1 aren't counted.", "These numbers aren't settled, and are only for information. With the Fermi level at the valence-band top, the formation energy came out at 1.94 eV at a charge of +2 and −0.21 eV at +1. A localised carrier's energy is from an orbital of the distorted cell without it, and moves with its band edge from r²SCAN to HSE06. Counted from the valence-band top, the runs put the level (+1/0) at 0.47 eV.", "O₂ is taken as no richer than at 1000 K and 1 bar, and all else is at 0 K. No growth is in equilibrium with so unstable a crystal. Its own atoms' chemical potentials are on average 0.11 eV higher than those that are used, and one element's may be many times that, which would shift the formation energies, but not the levels.", "The remaining notes are on the crystal's structure and ground state.", "Another structure of this formula, one from the Materials Project in space group Pm-3m, lies 85 meV per atom below the crystal."], "on_the_method": {"known_error": "This sort of defect wasn't checked systematically, but donors' levels deeper than 0.1 eV were 0.4 eV from measured ones on average, and anion vacancies' 0.6 eV; formation energies were 0.5 eV off for Schottky and Frenkel pairs, nearly all in halides, and a like calculation of neutral oxygen vacancies was 0.8 eV off."}}, "run_times": {"this_property": ["Our DFT code, r²SCAN single point (8 atoms, 5×5×5 k-mesh): 5 s on 4 vCPUs (AMD EPYC).", "Our DFT code, HSE06 single point with band energies (8 atoms, 54 k-points, bands at 1 k-point): 9 s on 16 vCPUs (AMD EPYC).", "Our DFT code, r²SCAN single point with band energies (8 atoms, 256 k-points, bands at 4 k-points): 7 s on 4 vCPUs (AMD EPYC).", "Our DFT code, r²SCAN DFPT Γ-point phonons, permittivity and Born charges with their ground state (8 atoms, 5×5×5 k-mesh, further k-points of its own for the field's response): 24 s on 4 vCPUs (AMD EPYC).", "pydefect, finite-size charge corrections, 15 runs: 2 to 3 s each on 4 vCPUs (AMD EPYC), summing to 43 s.", "Its runs, timed or not, include those on the perfect crystal, and any on an element, but not those behind its hull of competing phases."]}}